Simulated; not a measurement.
{"formula": "RbCoCrF6", "space_group": "C2/m", "property": "effective masses", "method": {"name": "r²SCAN+U without spin–orbit coupling or phonons, as the bare bands' conductivity masses, averaged over each edge's carriers at 300 K", "program": "The DFT code and BoltzTraP2 26.3.1"}, "notes": ["A carrier's mass is the harmonic mean over directions.", "The distance to the next band is the least at one k-point, among the states within 0.1 eV of the edge.", "A density-of-states mass is that of one band with both spins which would hold as many carriers.", "The moments are held in their order, which a real crystal may have lost at 300 K. Another order, even of nearly the same energy, can halve or double a heavy mass.", "Values are capped at 50 mₑ. A heavier mass is only rough, and the interpolation's noise can make it far too light.", "These masses can depend strongly on the U, and with the same U two codes differed by a quarter in one of our tests. Real carriers in such a crystal may hop as small polarons, which are left out.", "The remaining notes are on the crystal's structure and ground state.", "In our tests on five chlorides and bromides, the gap in r²SCAN with a U was up to 1.5 eV too narrow. We have tested no fluoride, whose gap may be several eV too narrow.", "r²SCAN+U can choose the wrong magnetic order, or give one to a crystal that really has none.", "With a U, an order of the d orbitals can distort a crystal far more than it really does."], "caution": "Some of these results are doubtful; see the notes after them.", "structure": {"cell": {"a": 12.654, "b": 7.224, "c": 7.287, "beta": 124.94}, "sites": [["Rb", "4i", 0.3882, 0, 0.6457], ["Co", "4e", 0.25, 0.25, 0], ["Cr", "2a", 0, 0, 0], ["Cr", "2c", 0, 0, 0.5], ["F", "4i", 0.0596, 0, 0.3093], ["F", "4i", 0.3307, 0, 0.0737], ["F", "8j", 0.1227, 0.1894, 0.079], ["F", "8j", 0.1228, 0.1893, 0.6665]], "relaxed_in": "r²SCAN+U (U = 2.3 eV on Co and 1 eV on Cr)", "starting_structure": "a calculated one from the Materials Project"}, "values": {"electron_mass_mₑ": 2.4, "electron_masses_by_direction_mₑ": {"along c": 0.82, "normal to the bc plane": "over 50", "along b": "over 50"}, "electron_density_of_states_mass_mₑ": 4.8, "effective_density_of_conduction_states_at_300_K_per_cm3": 2.6e+20, "conduction_bottom_at": "Γ", "distance_to_the_next_conduction_band_of_its_spin_eV": 0.62, "distance_to_the_conduction_bottom_of_the_other_spin_eV": 1.21, "hole_mass_mₑ": 29, "hole_masses_by_direction_mₑ": {"at 27° from [101]": 20, "along b": 27, "at 8° from [10−1]": "over 50"}, "hole_density_of_states_mass_mₑ": 15, "effective_density_of_valence_states_at_300_K_per_cm3": 1.5e+21, "valence_top_at": "Γ", "distance_to_the_next_valence_band_of_its_spin_eV": 0.0, "distance_to_the_valence_top_of_the_other_spin_eV": 0.45}, "ground_state": {"method": "r²SCAN+U", "program": "dft", "energy_above_hull_meV_per_atom": 0, "magnetic_order": "ferrimagnetic"}, "notes_on_the_results": {"notes": ["Electrons, whose edge lies at Γ: 0.82 mₑ along c, 96 normal to the bc plane and 120 along b, with a harmonic mean of 2.43. Their density-of-states mass, that of one band with both spins which would hold as many carriers as all their valleys do, is 4.75 mₑ. At the edge's own wavevector, the next band of its spin lies 0.71 eV higher. Among the states within 0.1 eV of the edge, that vertical distance falls to about 0.62 eV. The other spin's edge lies about 1.21 eV higher.", "Holes, whose edge lies at Γ: 19.8 mₑ at 27° from [101], 26.6 along b and 69 at 8° from [10−1], with a harmonic mean of 29.2. Their density-of-states mass, that of one band with both spins which would hold as many carriers as all their valleys do, is 15.4 mₑ. At the edge's own wavevector, the next band of its spin lies 0.05 eV lower. Among the states within 0.1 eV of the edge, that vertical distance falls to zero. The other spin's edge lies about 0.45 eV lower.", "The remaining notes are on the crystal's structure and ground state.", "The crystal's relaxation began in space group Imma with 18 atoms in the primitive cell, and didn't keep that symmetry.", "In rougher runs, whose k-points may differ, another magnetic order lies only 2.9 meV per Co or Cr atom above the one that is given, and has a gap in r²SCAN+U that is about 0.4 eV wider."], "on_the_method": {"known_error": "We have no test on magnets or on bands as narrow as its holes', whose masses depend strongly on the functional and the U, and whose real carriers often hop as small polarons."}}, "run_times": {"this_property": ["r²SCAN+U single point with band energies, 5 runs (18 atoms, 144 k-points, spin-polarised): from 15 s (bands at 58 k-points) to 43 s (bands at 320 k-points) on 16 vCPUs (AMD EPYC), summing to 2.4 min.", "BoltzTraP2, band interpolation and Boltzmann transport (18 atoms, 6 bands, 576 irreducible k-points): 8 s on 4 vCPUs (Intel Xeon).", "Together these used 38 vCPU-minutes."]}}